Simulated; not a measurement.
{"formula": "BaPdSn6", "space_group": "P4/mmm", "property": "optical response and colour of a metal", "method": {"name": "r²SCAN", "program": "dft", "known_error": "In our tests on 21 metals, its reflectance near 633 nm missed the measured one by 4 percentage points in the median, but by 19 to 28 in copper, TiN and AuAl₂, and in an earlier test by 38 in VN."}, "notes": ["The spectrum is that of independent particles, without local fields or spin–orbit coupling. The free electrons' damping isn't calculated, but taken as 0.1 eV. The transitions between bands are smeared by 0.1 eV, and their lifetimes, which would smooth peaks and dips, are left out.", "A reflectance is a flat surface's at normal incidence, and the colour is that of its mirror reflection in daylight. They and ε are means over polarisations. The film is free-standing and has that mean ε, and the sunlight is AM1.5G. The sphere is far smaller than the wavelength, and a value for a range is a mean over photon energy.", "The lowest plasmon is taken as the first energy at which ε₁ rises through zero with an ε₂ under 2, or under 5 if that zero is sharp. The strongest peak of energy loss can lie far higher. Over 8 eV ε₁ often grazes zero, so the plasmon can be many eV wide, and another zero could have counted. Its energy hasn't been tested against measurement.", "The remaining notes are on the crystal's structure and ground state.", "r²SCAN puts grey tin, the reference for Sn, about 0.1 eV per atom too far below white tin, the metal (against the real difference in Mehl et al., arXiv:2010.07168). So a metal's formation energy can be about 0.1 eV too high for each Sn atom, as our fit to measured intermetallics also finds, with a wide scatter. That changes its energy above the hull only where elemental Sn is a competing phase."], "structure": {"cell": {"a": 4.811, "c": 10.072}, "sites": [["Ba", "1a", 0, 0, 0], ["Pd", "1b", 0, 0, 0.5], ["Sn", "2h", 0.5, 0.5, 0.1551], ["Sn", "4i", 0, 0.5, 0.3439]], "relaxed_in": "r²SCAN", "starting_structure": "a calculated one from the Alexandria database"}, "values": {"unscreened_plasma_energy_of_free_electrons_eV": 4.31, "polarisation_of_plasmon_and_onset": "none, as they are those of the mean ε", "lowest_plasmon_eV": 11.97, "interband_onset_eV": null, "reflectance_percent": {"450 nm": 64, "550 nm": 62, "633 nm": 63, "650 nm": 63}, "permittivity_at_633_nm": {"ε1": -5.8, "ε2": 28}, "interband_ε2": {"0.5 eV": 64, "0.75 eV": 49, "1 eV": 31, "1.25 eV": 33, "1.5 eV": 34, "2 eV": 28, "3 eV": 16, "5 eV": 5.5}, "plasmonic_quality_−ε1/ε2_at_633_nm": 0.21, "colour_CIELAB": {"L*": 83, "a*": 1, "b*": -1, "C*": 1}, "sunlight_absorbed_by_an_opaque_piece_percent": 35, "daylight_through_a_10_nm_film_percent": 17, "width_of_hyperbolic_range_eV": 0.0, "absorption_of_a_small_sphere_in_water_um2_per_um3": {"400 to 700 nm": 12, "700 to 1350 nm": 4.3}, "mean_interband_ε2_from_800_to_2500_nm": 40}, "ground_state": {"method": "r²SCAN", "program": "dft", "energy_above_hull_meV_per_atom": 135, "magnetic_order": "none"}, "notes_on_the_results": {"notes": ["The mean ε₁ first rises through zero at 1.16 eV, but with an ε₂ of 32 that is too damped to count as a plasmon. The lowest zero that is sharp, or has little loss, is the plasmon at 11.97 eV.", "The mean ε₂ of the transitions between bands is already over 1 at 0.3 eV, the lowest energy that is looked at, so no onset is given. A clear window, in which it stays under 1 just above the plasmon, is looked for only where the plasmon lies under 5 eV.", "At 633 nm, depending on the polarisation, it reflects 62% across c and 64% along c, a contrast of 2 points.", "The absorption of a small sphere of it in water has no strong, clear peak between 0.5 and 5 eV, but rises to 86 μm² per μm³ by 5 eV. The sphere's plasmon needs ε₁ near −3.5 and a small ε₂.", "From 1.09 eV to 1.42 eV, ε₁ is negative for one polarisation and positive for another. But to count as hyperbolic it has to be larger in size than ε₂ in both, and no such range is 0.05 eV wide. Within that stretch it comes nearest at 1.18 eV, where ε is 5.3 + 27i across c and −7.9 + 43i along c."]}, "run_times": {"this_property": ["r²SCAN single point with independent-particle optics (8 atoms, 294 k-points, 147-point k-mesh for the optics, 131 bands, k·p interpolation between the k-points): 1.9 min on 4 vCPUs (Intel Xeon)."]}}